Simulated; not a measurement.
{"formula": "LiLaF4", "space_group": "I4_1/a", "property": "spin–orbit splittings at the band edges", "method": {"name": "r²SCAN with spin–orbit coupling", "program": "dft", "known_error": "In our tests on 11 semiconductors with no atom heavier than tellurium, r²SCAN's split-off energies were typically 5% under the measured ones (in Carrier and Wei, arXiv:cond-mat/0403409), while its gaps are usually too narrow, and its spin splittings have had only one test against measurement (Sakano et al., arXiv:1205.3005)."}, "notes": ["The bands, and so the gap, were made self-consistent with spin–orbit coupling, with no atom moved.", "The crystal has an inversion, which with time reversal keeps every level twofold, so no band's spins are split.", "Coordinates of k are in the reciprocal axes of the conventional cell.", "The remaining notes are on the crystal's structure and ground state.", "The gap of a halide in r²SCAN is typically 25 to 35% too narrow, by our tests."], "caution": "Some of these results are doubtful; see the notes after them.", "structure": {"origin_choice": 2, "cell": {"a": 5.313, "c": 11.644}, "sites": [["Li", "4a", 0, 0.25, 0.125], ["La", "4b", 0, 0.25, 0.625], ["F", "16f", 0.1503, 0.0228, 0.7957]], "relaxed_in": "r²SCAN", "starting_structure": "a calculated one, made by putting other elements into a structure from the Materials Project or the Crystallography Open Database and relaxing it with the learned potential PET-OMat"}, "values": {"r²SCAN_gap_without_the_coupling_eV": 7.56, "r²SCAN_gap_with_the_coupling_eV": 7.47, "valence_top_at": "Γ", "conduction_bottom_at": "near k = (0.21, 0.25, 0.96)", "valence_spin_splitting_meV": 0, "valence_spin_splitting_coefficient_α_eV_Å": 0, "conduction_spin_splitting_meV": 0, "conduction_spin_splitting_coefficient_α_eV_Å": 0}, "ground_state": {"method": "r²SCAN", "program": "dft", "energy_above_hull_meV_per_atom": 43, "magnetic_order": "none"}, "notes_on_the_results": {"notes": ["Without the coupling, the valence edge at Γ has three levels within 28 meV. With it, the second pair of levels there lies 4.1 meV lower than the first, and the third 76 meV lower. The closest fit to one threefold level has a split-off energy of 69 meV. That doesn't count as a value, since without the coupling another level lies only 200 meV beyond them, and may be among those pairs.", "Without the coupling, the conduction edge isn't a threefold level that lies clear of the other bands, so it gets no split-off energy.", "The remaining notes are on the crystal's structure and ground state.", "Learned potentials relaxed some other structures of this formula and put them higher, and DFT didn't calculate them, so one may still be lower."]}, "run_times": {"this_property": ["r²SCAN+SOC single point with band energies (12 atoms, 75 k-points, with a search for the band edges over many further k-points): 14 s on 16 vCPUs (Intel Xeon)."]}}